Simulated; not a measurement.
{"property": "binding energies and charge levels of a defect pair", "host": "zinc-blende InP", "formula": "InP", "space_group": "F-43m", "defect": "Be on a site of In next to S on a site of P", "symbol": "Be_In–S_P", "method": "The defects' values and the gaps are calculated by DFT, and not measured. The main ones are the hybrid HSE06's, with r²SCAN's beside them where those were obtained. The program is the DFT code, a plane-wave PAW code, at 420 eV, with one mean-value k-point in each supercell. In every functional the cell is held at r²SCAN's lattice, and the host's sites and the distances between them are r²SCAN's. At each charge r²SCAN relaxed many starts in the small cell (sites, bonds made or broken, spins and random moves), and the best of those in the main cell. HSE06 then relaxed the best few at the charges that might be stable, with further starts where a carrier might settle on one atom. In the main cell the lowest states' energies add r²SCAN's change from that k-point to a 2×2×2 mesh. Charged cells have Kumagai and Oba's correction (Phys. Rev. B 89, 195205), by our own code, with the static permittivity. Band edges are the perfect crystal's in the same functional, a hybrid's from a coarse mesh plus r²SCAN's change to a fine one, and they aren't shifted to the measured gap. As a check of the size, r²SCAN's lowest structures were relaxed again in the large cell. There is no spin–orbit coupling, dispersion term or vibrational energy. Each run's spin is collinear and fixed. Open shells with no net spin were tried only on dangling bonds in a covalent crystal, or where some moments had turned over by themselves. Holes on separate anions were mostly tried only with parallel spins, so their net spin is undecided.", "known_error": "Against 60 measured levels of pairs, most of them in Si and none a deep one in an oxide, this method's HSE06 missed by 0.09 eV on average and by at most 0.42, so close levels or spins may be in the wrong order, and 14 of the 60 came out metastable or at or beyond a band's edge. Against 18 measured binding energies HSE06 missed by 0.21 eV on average and by at most 0.74, nearly always binding too strongly. Other functionals' values weren't checked against measurements. Levels in wide-gap oxides and nitrides are probably less sure, since they move with the share of exact exchange. The large cell moved about 95% of r²SCAN's levels and bindings by 0.09 eV or less, though it tends to move a layered host's further. Searching 61 defects again, with three times the random moves, found a lower state in HSE06 for 5 of them, by 0.2 to 0.5 eV, and at 7 of 183 stable charges.", "definitions": "The two parts are nearest neighbours of their kinds of site, and an interstitial lies beside its partner or on an atom beside it. A binding energy is the separate parts' energy less the pair's, so it's positive where they attract. At a fixed charge the parts share it in the cheapest way that their counted states allow, which may leave a hole (h⁺) or an electron (e⁻) to the crystal. At a given Fermi level each has its own stable charge, and electrons come and go at that level. A neutral defect is the lowest of its neutral state and its charged ones with their carriers given to the crystal, at the band's edge or self-trapped. Each charge has the lowest sites, shape and spin that were found for it, so a level may join states on unlike sites. Levels are thermodynamic. Stable charges, structures and unlabelled values are HSE06's. A level at or just beyond an edge is of a localised state, and may lie inside the real gap, above all where HSE06's is too narrow. Another functional's values are for the same charges, from its own valence band, and may lie outside its own gap. They're left out where no such state was obtained in it, or its lowest isn't counted. A state isn't counted if a carrier has over 30% of its weight spread on the far half of the atoms, so shallow, hydrogen-like levels are missing, and such a donor or acceptor shows as charged across the gap. Nor is one in which the host breaks down at an extreme charge, by joining its anions with more holes than the parts bring or by further atoms leaving their sites, though most that have a milder charge's shape do count, as do most pairs with v_O at +2. Such states weren't searched in full. A state's energy is its cell's less the perfect cell's, with its electrons exchanged at the valence band's top and no reservoir for its atoms. Its nearest atoms are in Å from its middle. An atom's moment is the spin in its share of the cell, which can be a neighbour's dangling bond's. A small v is a vacancy.", "notes_with_values_in_HSE06_unless_they_name_another_method": [], "band_gap_eV": {"HSE06": 1.35, "r2SCAN": 1.03}, "binding_energies": {"at_fixed_charge": [{"reaction": "Be_In(-1) + S_P(+1) → Be_In–S_P(0)", "binding_eV": {"HSE06": 0.35, "r2SCAN": 0.35, "r2SCAN_in_the_large_cell": 0.34}}], "by_fermi_level_in_HSE06": [{"fermi_level": "the valence band's top", "reaction": "Be_In(-1) + S_P(+1) → Be_In–S_P(0)", "binding_eV": {"HSE06": 0.35}}, {"fermi_level": "mid-gap", "reaction": "Be_In(-1) + S_P(+1) → Be_In–S_P(0)", "binding_eV": {"HSE06": 0.35}}, {"fermi_level": "the conduction band's bottom", "reaction": "Be_In(-1) + S_P(+1) → Be_In–S_P(0)", "binding_eV": {"HSE06": 0.35}}], "between_neutral_defects_in_HSE06": {"binding_eV": {"HSE06": 1.71}, "with_their_carriers_in_the_crystal": ["Be_In(-1)", "S_P(+1)"]}, "further_apart_in_r2SCAN": {"charge": 0, "about": "Some pairings beyond nearest neighbours, on the nearest pair's kinds of site, each relaxed once at its spin, with no search. A negative energy means that it's bound more strongly.", "pairings": [{"sites_apart_Å": 4.9, "energy_above_the_nearest_pair_eV": {"r2SCAN": 0.09}}]}}, "stable_charges_in_HSE06": [0], "charge_transition_levels": [], "parts_alone": {"Be_In": {"stable_charges_in_HSE06": [-1], "charge_transition_levels": []}, "S_P": {"stable_charges_in_HSE06": [1], "charge_transition_levels": []}}, "states": [{"method": "HSE06", "charge": 0, "stable_for_fermi_levels_eV": [0.0, 1.35], "net_spin_μB": 0, "structure": "One Be lies on a 4-fold site of In, with 3 P at 2.24 Å and 1 S at 2.40 Å. One S lies on a 4-fold site of P, with 1 Be at 2.40 Å and 3 In at 2.64 to 2.65 Å. Those two atoms are 2.40 Å apart.", "energy_eV": {"HSE06": 5362.047}, "of_which_Kumagai_Oba_correction_eV": 0, "nearest_atoms": ["Be 0.69 0.69 -0.69", "S -0.69 -0.69 0.69", "P 1.96 -0.65 -1.96", "P 1.96 1.96 0.65", "P -0.65 1.96 -1.96", "In 0.69 -2.28 2.28", "In -2.29 0.69 2.29", "In -2.29 -2.29 -0.69"]}], "search": {"charges_tried": [-2, -1, 0, 1, 2], "r2SCAN_relaxations_in_the_small_cell": 233, "r2SCAN_relaxations_in_the_main_cell": 14, "HSE06_relaxations": 1}, "host_crystal": {"lattice": "relaxed in r²SCAN", "primitive_cell_Å": ["2.9536 -2.9536 0.0000", "-2.9536 0.0000 -2.9536", "2.9536 2.9536 0.0000"], "atoms_Å": ["In 0.0000 0.0000 0.0000", "P 1.4768 -1.4768 -1.4768"], "static_permittivity_in_r2SCAN_xx_yy_zz": [12.7, 12.7, 12.7], "supercells": {"small": {"atoms": 64, "nearest_image_Å": 11.8}, "main": {"atoms": 216, "nearest_image_Å": 17.7, "matrix": [[-3, -6, -3], [-3, 0, 3], [-3, 0, -3]], "k_point": [0.23, -0.23, -0.25]}, "large": {"atoms": 512, "nearest_image_Å": 23.6}}}, "run_times": ["search of many r²SCAN relaxations, four at a time, in the small cell, 9 runs (64 atoms): 807 to 1,727 s each on 16 vCPUs (AMD EPYC).", "r²SCAN relaxation, in the main cell, 16 runs: 4 to 13 s each on one H100.", "HSE06 band edges, in the primitive cell (2 atoms): 10 s on 32 vCPUs (AMD EPYC).", "r²SCAN band edges, in the primitive cell, 2 runs (2 atoms): 5 to 24 s each on 32 vCPUs (AMD EPYC).", "HSE06 relaxation, in the main cell, 2 runs: 12 to 14 s each on one H100.", "r²SCAN single point, in the main cell on 2×2×2 k-points, 8 runs: 8 to 9 s each on one H100.", "r²SCAN single point, in the main cell: 4 s on one H100.", "r²SCAN relaxation, in the large cell, 2 runs: 12 to 17 s each on one H100."]}